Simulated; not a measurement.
{"material": "amorphous Sc₀.₉Mg₀.₁O₁.₄₅ on InP", "family": "amorphous insulators on silicon, germanium and other cubic channels", "design": {"channel": "InP", "host": "Sc", "guest": "Mg", "share": 0.1, "nitrogen": 0}, "what": "one periodic stack of amorphous Sc₀.₉Mg₀.₁O₁.₄₅ and InP(001), with two interfaces", "formula": "In48Mg6Sc54O99P40", "method": "A stack is periodic, with two abrupt interfaces on InP(001), and has no native oxide, interlayer, hydrogen or fixed charge. Both of the channel's faces end in In. The insulator has just enough extra anions to take the electrons of the faces' cut bonds. The insulator was melted and quenched between the faces by the learned potential PET-MAD, with every mass set to 25 u, under restraints that keep the channel whole, its back bonds free of anions, the anions apart and the film unpolarised. Then r²SCAN relaxed it for up to about eight steps at one k-point, with the channel's inner planes held, and lined up the two sides by the potentials at their atoms. The insulator's edges are medians over 6 cells of the glass alone, which PET-MAD quenched and r²SCAN relaxed. They are from PBE0 with 1/ε∞ of exact exchange, in one snapshot of PET-MAD's zero-point and 300 K vibrations. The channel's edges are HSE06's at r²SCAN's lattice, with the valence edge raised as spin–orbit coupling raises r²SCAN's. The code is our DFT code, but for the channel's lattice and spin–orbit shift and the glass's ε∞, which are VASP's.", "check_against_measurements": {"summary": "This method failed its check, against internal photoemission from one group on 12 channels and photoemission from seven groups on silicon. Between channels, a change in the insulator's conduction edge over the channel's valence edge was 0.68 eV off (root mean square), where 0.5 was allowed and predicting no change gives 0.70. A change of insulator was 0.69 eV off for electrons, against 0.64, and 0.87 for holes, against 0.92. Without silica, both were about twice as far off as predicting no change. Against internal photoemission, the conduction edges of insulators other than silica lay 0.5 eV too low on silicon, on average, and 0.5 eV too high on germanium. Barriers for holes were 0.7 eV too high on average, and Al₂O₃'s and HfO₂'s on silicon 0.9 to 2.3 eV too high. Nine of the alloy channels weren't compared, SiGe among them. The channel's gap, which the barrier for electrons subtracts, is unchecked, as are the density, the permittivity and the bonds.", "properties": {}}, "caveats": ["The potential feels no long-range field, and it sets where the ions near the interface end up, and so the interface's dipole. Melting eight pairs again in r²SCAN moved their mean barriers by up to 0.7 eV, and the standard errors leave that out.", "A stack has a gap if r²SCAN gives it over 0.3 eV at its one k-point. The others are averaged in, and the mean is unsound if they are the majority.", "By our own rule, a cell is partly crystallised if its cations' strongest Bragg peak is over half a perfect crystal's. Glassy ones have 0.15 to 0.4 of it, and some lie between.", "The hybrid's gaps of these glasses can miss those of real films by about 2 eV either way. Silica's is 9.9 eV against a measured 8.9 (Afanas'ev and Stesmans, 2000)."], "this_stack": {"electron_barrier_ev": 2.579, "hole_barrier_ev": 2.055, "r2scan_gap_at_one_k_point_ev": 1.759}, "mean_of_all_stacks": {"electron_barrier_ev": 2.649, "hole_barrier_ev": 1.986, "percent_with_a_gap": 100.0}, "partly_crystallised": false, "strongest_bragg_peak_of_the_cations": 0.243, "mean_atom_of_the_channel_faces": {"bonds_to_insulator_anions": 2.375, "bonds_to_insulator_cations": 0.312, "bonds_along_the_face": 0.0, "share_with_under_four_bonds": 0.0}, "largest_force_left_ev_angstrom": 0.037, "quench_ps": 13.8, "structure_from_learned_potential": {"lattice_angstrom": [[11.81, 0.0, 0.0], [0.0, 11.81, 0.0], [0.0, 0.0, 32.9]], "sites_fractional": [["In", 0.9943, 0.0068, 0.4584], ["In", 0.2641, 0.2555, 0.4514], ["In", 0.013, 0.5206, 0.4548], ["In", 0.241, 0.7328, 0.4516], ["In", 0.5425, 0.0169, 0.4567], ["In", 0.7561, 0.2455, 0.4437], ["In", 0.4904, 0.4818, 0.4574], ["In", 0.7774, 0.777, 0.4383], ["P", 0.1283, 0.3782, 0.4065], ["P", 0.3889, 0.1201, 0.4107], ["P", 0.1314, 0.8849, 0.4108], ["P", 0.3807, 0.6212, 0.4072], ["P", 0.626, 0.3804, 0.4071], ["P", 0.8872, 0.1216, 0.4034], ["P", 0.629, 0.8868, 0.4011], ["P", 0.8866, 0.6244, 0.4024], ["In", 0.0073, 0.2561, 0.3596], ["In", 0.2561, 0.0031, 0.3622], ["In", 0.0103, 0.7591, 0.36], ["In", 0.2519, 0.5004, 0.3601], ["In", 0.5013, 0.2504, 0.361], ["In", 0.7563, 0.0062, 0.357], ["In", 0.4995, 0.7507, 0.3601], ["In", 0.7513, 0.5022, 0.3595], ["P", 0.125, 0.125, 0.3141], ["P", 0.375, 0.375, 0.3141], ["P", 0.125, 0.625, 0.3141], ["P", 0.375, 0.875, 0.3141], ["P", 0.625, 0.125, 0.3141], ["P", 0.875, 0.375, 0.3141], ["P", 0.625, 0.625, 0.3141], ["P", 0.875, 0.875, 0.3141], ["In", 0.0, 0.0, 0.2692], ["In", 0.25, 0.25, 0.2692], ["In", 0.0, 0.5, 0.2692], ["In", 0.25, 0.75, 0.2692], ["In", 0.5, 0.0, 0.2692], ["In", 0.75, 0.25, 0.2692], ["In", 0.5, 0.5, 0.2692], ["In", 0.75, 0.75, 0.2692], ["P", 0.125, 0.375, 0.2243], ["P", 0.375, 0.125, 0.2243], ["P", 0.125, 0.875, 0.2243], ["P", 0.375, 0.625, 0.2243], ["P", 0.625, 0.375, 0.2243], ["P", 0.875, 0.125, 0.2243], ["P", 0.625, 0.875, 0.2243], ["P", 0.875, 0.625, 0.2243], ["In", 0.0, 0.25, 0.1795], ["In", 0.25, 0.0, 0.1795], ["In", 0.0, 0.75, 0.1795], ["In", 0.25, 0.5, 0.1795], ["In", 0.5, 0.25, 0.1795], ["In", 0.75, 0.0, 0.1795], ["In", 0.5, 0.75, 0.1795], ["In", 0.75, 0.5, 0.1795], ["P", 0.125, 0.125, 0.1346], ["P", 0.375, 0.375, 0.1346], ["P", 0.125, 0.625, 0.1346], ["P", 0.375, 0.875, 0.1346], ["P", 0.625, 0.125, 0.1346], ["P", 0.875, 0.375, 0.1346], ["P", 0.625, 0.625, 0.1346], ["P", 0.875, 0.875, 0.1346], ["In", 0.0006, 0.9998, 0.0917], ["In", 0.2594, 0.2446, 0.0892], ["In", 0.9926, 0.507, 0.0904], ["In", 0.2539, 0.751, 0.0903], ["In", 0.5085, 0.9953, 0.0833], ["In", 0.7432, 0.2554, 0.0905], ["In", 0.4964, 0.5049, 0.0907], ["In", 0.7437, 0.7537, 0.0858], ["P", 0.1359, 0.3885, 0.0515], ["P", 0.385, 0.1336, 0.0354], ["P", 0.1352, 0.8842, 0.0478], ["P", 0.3802, 0.6308, 0.0438], ["P", 0.6316, 0.3958, 0.0456], ["P", 0.8719, 0.1266, 0.0495], ["P", 0.6259, 0.8665, 0.0318], ["P", 0.8706, 0.6244, 0.0406], ["In", 0.0113, 0.2556, 0.0146], ["In", 0.2322, 0.0198, 0.9956], ["In", 0.0062, 0.7608, 0.0046], ["In", 0.229, 0.526, 0.001], ["In", 0.5024, 0.2971, 0.9958], ["In", 0.7898, 0.9809, 0.9979], ["In", 0.486, 0.6997, 0.9776], ["In", 0.7556, 0.5065, 0.9861], ["O", 0.9327, 0.3534, 0.9691], ["Sc", 0.0842, 0.5237, 0.8439], ["O", 0.4362, 0.2467, 0.8269], ["Sc", 0.2969, 0.3913, 0.6982], ["Mg", 0.0015, 0.0275, 0.9461], ["O", 0.9139, 0.3441, 0.6541], ["O", 0.0381, 0.695, 0.568], ["O", 0.9161, 0.5616, 0.8315], ["Sc", 0.7732, 0.501, 0.7742], ["O", 0.5293, 0.761, 0.8452], ["Sc", 0.2142, 0.8874, 0.7152], ["O", 0.1667, 0.5824, 0.8947], ["Sc", 0.2682, 0.3777, 0.5338], ["Sc", 0.547, 0.3515, 0.602], ["Mg", 0.0488, 0.107, 0.8414], ["O", 0.304, 0.1336, 0.9236], ["O", 0.4004, 0.3513, 0.5714], ["O", 0.1251, 0.911, 0.6624], ["O", 0.2549, 0.8042, 0.8767], ["O", 0.1013, 0.665, 0.4847], ["Sc", 0.2564, 0.63, 0.7499], ["Sc", 0.9483, 0.9403, 0.6758], ["O", 0.8241, 0.7555, 0.558], ["Sc", 0.7954, 0.4522, 0.6851], ["O", 0.9831, 0.2488, 0.7449], ["O", 0.9978, 0.8142, 0.8076], ["O", 0.6258, 0.8152, 0.7236], ["Sc", 0.2238, 0.7065, 0.5487], ["Mg", 0.7346, 0.645, 0.9061], ["O", 0.1059, 0.1423, 0.9783], ["Sc", 0.2662, 0.2898, 0.8075], ["Mg", 0.012, 0.5963, 0.6986], ["O", 0.8989, 0.5859, 0.5076], ["O", 0.1657, 0.8833, 0.5471], ["O", 0.7654, 0.6672, 0.7777], ["O", 0.4704, 0.2573, 0.6439], ["O", 0.8971, 0.8672, 0.4762], ["Sc", 0.5268, 0.5951, 0.8327], ["Sc", 0.7618, 0.717, 0.7191], ["Sc", 0.2595, 0.005, 0.8002], ["Sc", 0.2385, 0.7342, 0.9313], ["O", 0.7546, 0.0169, 0.5553], ["O", 0.1082, 0.9836, 0.7543], ["Sc", 0.5714, 0.4431, 0.9135], ["O", 0.6785, 0.542, 0.7191], ["Sc", 0.4745, 0.8105, 0.7591], ["O", 0.6504, 0.141, 0.4799], ["O", 0.6969, 0.739, 0.4911], ["Sc", 0.5912, 0.266, 0.6919], ["O", 0.277, 0.8344, 0.7801], ["Sc", 0.5141, 0.5173, 0.7365], ["Sc", 0.3083, 0.2628, 0.6132], ["Sc", 0.0888, 0.3872, 0.6277], ["O", 0.3741, 0.0021, 0.8527], ["Sc", 0.0421, 0.5243, 0.5437], ["O", 0.8397, 0.0622, 0.6505], ["Sc", 0.51, 0.0808, 0.8176], ["O", 0.2663, 0.3209, 0.8778], ["Sc", 0.2271, 0.9913, 0.8937], ["Sc", 0.7244, 0.6148, 0.5377], ["O", 0.56, 0.9395, 0.7858], ["O", 0.2265, 0.3006, 0.7458], ["O", 0.0815, 0.1096, 0.8992], ["O", 0.7906, 0.3637, 0.8104], ["O", 0.3619, 0.5539, 0.7068], ["Sc", 0.1693, 0.2379, 0.9252], ["O", 0.4049, 0.8048, 0.9368], ["O", 0.0577, 0.0291, 0.5968], ["O", 0.0661, 0.4033, 0.5007], ["O", 0.5759, 0.296, 0.8833], ["O", 0.7685, 0.7668, 0.869], ["O", 0.6773, 0.3754, 0.6462], ["O", 0.107, 0.6424, 0.9721], ["Sc", 0.422, 0.0513, 0.7151], ["Sc", 0.6053, 0.3264, 0.8248], ["O", 0.1775, 0.9138, 0.9465], ["Sc", 0.6949, 0.8645, 0.5375], ["Sc", 0.1611, 0.7897, 0.8238], ["O", 0.0063, 0.4145, 0.8857], ["O", 0.1747, 0.7169, 0.7065], ["Sc", 0.2231, 0.6133, 0.6529], ["O", 0.8778, 0.2049, 0.5741], ["Sc", 0.6876, 0.97, 0.7428], ["O", 0.9292, 0.893, 0.9743], ["O", 0.1717, 0.1569, 0.8043], ["O", 0.569, 0.5609, 0.5053], ["O", 0.8486, 0.2685, 0.4973], ["O", 0.8765, 0.8524, 0.721], ["O", 0.027, 0.092, 0.5124], ["Sc", 0.0621, 0.3976, 0.7543], ["O", 0.3867, 0.0844, 0.7717], ["Sc", 0.897, 0.6701, 0.6123], ["O", 0.8535, 0.5459, 0.9303], ["O", 0.4424, 0.6438, 0.7748], ["O", 0.3364, 0.5944, 0.9529], ["O", 0.3417, 0.7321, 0.5045], ["O", 0.8388, 0.0937, 0.9508], ["Sc", 0.8165, 0.3648, 0.5984], ["O", 0.6286, 0.0202, 0.8621], ["O", 0.2718, 0.1011, 0.5991], ["O", 0.6215, 0.602, 0.952], ["O", 0.7562, 0.2986, 0.7197], ["Sc", 0.7379, 0.1789, 0.5334], ["O", 0.83, 0.0732, 0.7384], ["O", 0.473, 0.358, 0.7205], ["O", 0.4413, 0.5127, 0.8752], ["O", 0.43, 0.3558, 0.9417], ["O", 0.6755, 0.5178, 0.8699], ["Sc", 0.9527, 0.7458, 0.5164], ["O", 0.2586, 0.0659, 0.6991], ["Sc", 0.1625, 0.0829, 0.6465], ["O", 0.9339, 0.8405, 0.6257], ["O", 0.1402, 0.963, 0.8419], ["O", 0.5859, 0.0993, 0.7112], ["Sc", 0.8857, 0.1933, 0.6891], ["O", 0.7801, 0.896, 0.795], ["O", 0.0282, 0.1015, 0.6867], ["Sc", 0.9312, 0.952, 0.7759], ["Sc", 0.0228, 0.491, 0.9378], ["Sc", 0.4122, 0.2384, 0.8904], ["Mg", 0.4197, 0.8427, 0.8779], ["Sc", 0.8638, 0.7256, 0.8216], ["Sc", 0.298, 0.4758, 0.9096], ["Sc", 0.514, 0.7293, 0.5088], ["O", 0.1514, 0.5012, 0.719], ["Sc", 0.8853, 0.0444, 0.5935], ["Sc", 0.0998, 0.8481, 0.6044], ["O", 0.5989, 0.735, 0.5596], ["O", 0.1765, 0.4032, 0.9519], ["Sc", 0.8096, 0.2567, 0.9425], ["O", 0.2363, 0.7309, 0.6096], ["O", 0.2113, 0.5365, 0.5494], ["O", 0.2253, 0.2059, 0.5103], ["O", 0.6716, 0.3026, 0.5667], ["O", 0.2601, 0.4494, 0.6409], ["O", 0.1854, 0.2588, 0.6607], ["Sc", 0.8238, 0.2135, 0.7756], ["O", 0.5885, 0.4733, 0.7921], ["O", 0.7902, 0.5399, 0.5894], ["O", 0.1686, 0.6289, 0.8031], ["O", 0.6632, 0.177, 0.8041], ["O", 0.9738, 0.4047, 0.5769], ["Sc", 0.6615, 0.8727, 0.8382], ["O", 0.0587, 0.5674, 0.6408], ["O", 0.1307, 0.3973, 0.8092], ["O", 0.9146, 0.4908, 0.7358], ["O", 0.8122, 0.2652, 0.8844], ["Sc", 0.1319, 0.1506, 0.7346], ["Mg", 0.7597, 0.1256, 0.8552], ["Sc", 0.8426, 0.43, 0.8668], ["O", 0.8531, 0.6314, 0.673], ["Sc", 0.1723, 0.0581, 0.5488], ["O", 0.1641, 0.3066, 0.5791], ["O", 0.3918, 0.8856, 0.714], ["O", 0.5478, 0.9047, 0.5041], ["Sc", 0.9991, 0.2647, 0.5299], ["O", 0.3545, 0.3905, 0.4786], ["O", 0.6737, 0.3575, 0.9576], ["O", 0.8991, 0.1006, 0.8179]]}, "structure_after_r2scan": {"lattice_angstrom": [[11.81, 0.0, 0.0], [0.0, 11.81, 0.0], [0.0, 0.0, 32.9]], "sites_fractional": [["In", 0.9784, 0.9953, 0.4586], ["In", 0.2515, 0.2422, 0.4502], ["In", 0.0056, 0.5101, 0.4551], ["In", 0.2287, 0.7262, 0.4526], ["In", 0.5322, 0.0044, 0.4541], ["In", 0.7466, 0.2384, 0.4424], ["In", 0.4737, 0.4684, 0.4573], ["In", 0.7675, 0.7649, 0.4369], ["P", 0.1234, 0.374, 0.4063], ["P", 0.383, 0.1146, 0.4093], ["P", 0.1243, 0.8811, 0.4116], ["P", 0.3737, 0.6181, 0.4081], ["P", 0.6186, 0.3774, 0.4069], ["P", 0.8828, 0.1178, 0.4031], ["P", 0.6255, 0.8811, 0.3992], ["P", 0.8837, 0.6174, 0.4018], ["In", 0.0035, 0.253, 0.3594], ["In", 0.2508, 0.9985, 0.3619], ["In", 0.0063, 0.755, 0.3603], ["In", 0.2484, 0.497, 0.3603], ["In", 0.4979, 0.2468, 0.3608], ["In", 0.7534, 0.0031, 0.3568], ["In", 0.4947, 0.7454, 0.3601], ["In", 0.7471, 0.4982, 0.3594], ["P", 0.125, 0.125, 0.3141], ["P", 0.375, 0.375, 0.3141], ["P", 0.125, 0.625, 0.3141], ["P", 0.375, 0.875, 0.3141], ["P", 0.625, 0.125, 0.3141], ["P", 0.875, 0.375, 0.3141], ["P", 0.625, 0.625, 0.3141], ["P", 0.875, 0.875, 0.3141], ["In", 0.0, 0.0, 0.2692], ["In", 0.25, 0.25, 0.2692], ["In", 0.0, 0.5, 0.2692], ["In", 0.25, 0.75, 0.2692], ["In", 0.5, 0.0, 0.2692], ["In", 0.75, 0.25, 0.2692], ["In", 0.5, 0.5, 0.2692], ["In", 0.75, 0.75, 0.2692], ["P", 0.125, 0.375, 0.2243], ["P", 0.375, 0.125, 0.2243], ["P", 0.125, 0.875, 0.2243], ["P", 0.375, 0.625, 0.2243], ["P", 0.625, 0.375, 0.2243], ["P", 0.875, 0.125, 0.2243], ["P", 0.625, 0.875, 0.2243], ["P", 0.875, 0.625, 0.2243], ["In", 0.0, 0.25, 0.1795], ["In", 0.25, 0.0, 0.1795], ["In", 0.0, 0.75, 0.1795], ["In", 0.25, 0.5, 0.1795], ["In", 0.5, 0.25, 0.1795], ["In", 0.75, 0.0, 0.1795], ["In", 0.5, 0.75, 0.1795], ["In", 0.75, 0.5, 0.1795], ["P", 0.125, 0.125, 0.1346], ["P", 0.375, 0.375, 0.1346], ["P", 0.125, 0.625, 0.1346], ["P", 0.375, 0.875, 0.1346], ["P", 0.625, 0.125, 0.1346], ["P", 0.875, 0.375, 0.1346], ["P", 0.625, 0.625, 0.1346], ["P", 0.875, 0.875, 0.1346], ["In", 0.0012, 0.9988, 0.0911], ["In", 0.258, 0.2439, 0.0885], ["In", 0.9883, 0.5095, 0.0904], ["In", 0.2511, 0.7537, 0.0891], ["In", 0.5053, 0.9952, 0.0836], ["In", 0.7414, 0.256, 0.0907], ["In", 0.4942, 0.5075, 0.0899], ["In", 0.7414, 0.7532, 0.0859], ["P", 0.121, 0.3778, 0.0514], ["P", 0.3745, 0.127, 0.0332], ["P", 0.1315, 0.8835, 0.045], ["P", 0.3641, 0.6196, 0.0421], ["P", 0.6211, 0.3884, 0.0446], ["P", 0.8622, 0.1186, 0.0505], ["P", 0.612, 0.8591, 0.0342], ["P", 0.8589, 0.6165, 0.0403], ["In", 0.992, 0.2501, 0.0135], ["In", 0.22, 0.0187, 0.9883], ["In", 0.9948, 0.7551, 0.0065], ["In", 0.2038, 0.5122, 0.0004], ["In", 0.4892, 0.286, 0.9945], ["In", 0.7722, 0.9708, 0.0016], ["In", 0.4539, 0.671, 0.9733], ["In", 0.7389, 0.4827, 0.9855], ["O", 0.8952, 0.3444, 0.9712], ["Sc", 0.0477, 0.4959, 0.8427], ["O", 0.3987, 0.222, 0.8264], ["Sc", 0.2572, 0.3642, 0.6971], ["Mg", 0.9733, 0.014, 0.9471], ["O", 0.882, 0.3212, 0.6525], ["O", 0.0145, 0.6749, 0.5684], ["O", 0.8814, 0.5374, 0.8311], ["Sc", 0.7338, 0.472, 0.7707], ["O", 0.4852, 0.7411, 0.8358], ["Sc", 0.1768, 0.8598, 0.7147], ["O", 0.1275, 0.5568, 0.8939], ["Sc", 0.2398, 0.3607, 0.5316], ["Sc", 0.5201, 0.3255, 0.5982], ["Mg", 0.0079, 0.0802, 0.8404], ["O", 0.2702, 0.1088, 0.9248], ["O", 0.3709, 0.331, 0.5699], ["O", 0.0918, 0.8878, 0.6621], ["O", 0.2161, 0.7793, 0.8751], ["O", 0.0903, 0.6548, 0.4851], ["Sc", 0.2185, 0.6043, 0.7488], ["Sc", 0.9133, 0.9175, 0.6746], ["O", 0.8059, 0.7389, 0.5548], ["Sc", 0.7606, 0.4266, 0.6825], ["O", 0.945, 0.222, 0.7439], ["O", 0.957, 0.7867, 0.805], ["O", 0.5853, 0.7838, 0.7235], ["Sc", 0.2029, 0.6866, 0.5486], ["Mg", 0.7002, 0.619, 0.9045], ["O", 0.0785, 0.1314, 0.9764], ["Sc", 0.2276, 0.2603, 0.8064], ["Mg", 0.9779, 0.5682, 0.6968], ["O", 0.8862, 0.5722, 0.5053], ["O", 0.1359, 0.8603, 0.5458], ["O", 0.7287, 0.6381, 0.7752], ["O", 0.4441, 0.2287, 0.6395], ["O", 0.8807, 0.8558, 0.4764], ["Sc", 0.4906, 0.5698, 0.8292], ["Sc", 0.7229, 0.6889, 0.7166], ["Sc", 0.2188, 0.9765, 0.7992], ["Sc", 0.2073, 0.7156, 0.9305], ["O", 0.7357, 0.0002, 0.5519], ["O", 0.066, 0.956, 0.7524], ["Sc", 0.5382, 0.4215, 0.912], ["O", 0.6407, 0.5156, 0.7161], ["Sc", 0.44, 0.782, 0.7603], ["O", 0.64, 0.1287, 0.476], ["O", 0.6784, 0.7212, 0.4871], ["Sc", 0.5547, 0.2383, 0.6885], ["O", 0.2333, 0.8065, 0.7795], ["Sc", 0.4752, 0.491, 0.7331], ["Sc", 0.2798, 0.2404, 0.6112], ["Sc", 0.0581, 0.3621, 0.6262], ["O", 0.3334, 0.976, 0.8508], ["Sc", 0.0167, 0.5078, 0.5446], ["O", 0.8093, 0.0395, 0.6482], ["Sc", 0.4705, 0.0574, 0.8157], ["O", 0.2331, 0.2969, 0.8772], ["Sc", 0.19, 0.9672, 0.8914], ["Sc", 0.7063, 0.5994, 0.5343], ["O", 0.5233, 0.921, 0.7821], ["O", 0.1875, 0.2732, 0.7451], ["O", 0.0477, 0.0884, 0.8977], ["O", 0.7541, 0.3385, 0.8083], ["O", 0.3218, 0.5299, 0.704], ["Sc", 0.1333, 0.2197, 0.923], ["O", 0.3769, 0.7781, 0.932], ["O", 0.0314, 0.0047, 0.5963], ["O", 0.0533, 0.389, 0.5011], ["O", 0.5403, 0.273, 0.8818], ["O", 0.7242, 0.7405, 0.8665], ["O", 0.6457, 0.353, 0.6428], ["O", 0.0843, 0.6308, 0.9716], ["Sc", 0.3861, 0.021, 0.7157], ["Sc", 0.5649, 0.3021, 0.8231], ["O", 0.1528, 0.894, 0.9454], ["Sc", 0.6791, 0.8479, 0.5338], ["Sc", 0.1191, 0.7612, 0.8229], ["O", 0.97, 0.3882, 0.8855], ["O", 0.1359, 0.6896, 0.7053], ["Sc", 0.1926, 0.5879, 0.652], ["O", 0.8556, 0.1875, 0.5731], ["Sc", 0.6525, 0.9407, 0.7392], ["O", 0.9086, 0.8821, 0.9766], ["O", 0.1313, 0.1286, 0.8034], ["O", 0.5517, 0.545, 0.5055], ["O", 0.8339, 0.2576, 0.4969], ["O", 0.8282, 0.8323, 0.7185], ["O", 0.003, 0.0738, 0.5142], ["Sc", 0.0242, 0.3705, 0.7535], ["O", 0.3444, 0.0604, 0.7714], ["Sc", 0.8705, 0.6471, 0.6115], ["O", 0.8215, 0.5262, 0.9291], ["O", 0.4008, 0.6125, 0.7727], ["O", 0.3047, 0.5716, 0.9509], ["O", 0.3248, 0.717, 0.5061], ["O", 0.8108, 0.078, 0.9519], ["Sc", 0.7892, 0.3446, 0.5959], ["O", 0.5882, 0.9959, 0.8603], ["O", 0.2432, 0.0775, 0.5985], ["O", 0.5896, 0.5744, 0.9494], ["O", 0.7194, 0.274, 0.7172], ["Sc", 0.7214, 0.1619, 0.5302], ["O", 0.7922, 0.0487, 0.7364], ["O", 0.4343, 0.3324, 0.7164], ["O", 0.4069, 0.4908, 0.8728], ["O", 0.3976, 0.3381, 0.9404], ["O", 0.6415, 0.4924, 0.8674], ["Sc", 0.9404, 0.7333, 0.5157], ["O", 0.2237, 0.0389, 0.6995], ["Sc", 0.133, 0.0589, 0.6461], ["O", 0.9058, 0.8139, 0.626], ["O", 0.0979, 0.9355, 0.8408], ["O", 0.5482, 0.0723, 0.7088], ["Sc", 0.8515, 0.1694, 0.6875], ["O", 0.741, 0.8685, 0.7931], ["O", 0.9955, 0.0799, 0.6849], ["Sc", 0.8917, 0.9262, 0.7745], ["Sc", 0.9947, 0.4768, 0.9352], ["Sc", 0.3793, 0.2161, 0.8908], ["Mg", 0.3806, 0.817, 0.8733], ["Sc", 0.8233, 0.6984, 0.8196], ["Sc", 0.2648, 0.4528, 0.9083], ["Sc", 0.497, 0.7149, 0.5066], ["O", 0.1143, 0.4724, 0.7175], ["Sc", 0.8614, 0.0281, 0.5913], ["Sc", 0.0716, 0.8238, 0.6043], ["O", 0.583, 0.7216, 0.5568], ["O", 0.1404, 0.3825, 0.9504], ["Sc", 0.7806, 0.2378, 0.9419], ["O", 0.2084, 0.71, 0.6103], ["O", 0.1868, 0.5179, 0.5507], ["O", 0.2022, 0.1889, 0.5073], ["O", 0.6477, 0.2818, 0.5635], ["O", 0.2258, 0.4231, 0.6392], ["O", 0.1568, 0.234, 0.6592], ["Sc", 0.7842, 0.1871, 0.7737], ["O", 0.5497, 0.4467, 0.789], ["O", 0.7679, 0.5209, 0.5861], ["O", 0.1295, 0.6005, 0.8017], ["O", 0.624, 0.1539, 0.8029], ["O", 0.9484, 0.3844, 0.5757], ["Sc", 0.6225, 0.85, 0.8354], ["O", 0.0267, 0.543, 0.6391], ["O", 0.0923, 0.3673, 0.8087], ["O", 0.8778, 0.4631, 0.7342], ["O", 0.7762, 0.2408, 0.8835], ["Sc", 0.0943, 0.1232, 0.7341], ["Mg", 0.7188, 0.1033, 0.854], ["Sc", 0.8066, 0.4041, 0.8642], ["O", 0.8197, 0.6042, 0.6714], ["Sc", 0.1466, 0.0346, 0.5486], ["O", 0.1344, 0.2804, 0.5765], ["O", 0.3538, 0.856, 0.7153], ["O", 0.5318, 0.8894, 0.5007], ["Sc", 0.9838, 0.2492, 0.5301], ["O", 0.3371, 0.3783, 0.4785], ["O", 0.6398, 0.3306, 0.9559], ["O", 0.8583, 0.0735, 0.8163]]}, "definitions": "The barrier for holes is the channel's valence edge less the insulator's, and that for electrons is the insulator's conduction edge less the channel's. By our own rule, the glass's valence edge passes over one filled level for every 20 anions, which in oxides usually puts it 0.2 to 0.7 eV under the highest, and with nitrogen can put it further. Its conduction edge passes over up to as many empty levels that are spread over fewer than ten atoms.", "run_times": ["r²SCAN and HSE06 on the channel's crystal in our DFT code (8 atoms): 28 s on 16 vCPUs (AMD EPYC).", "melt, quench and vibrations of the glass with PET-MAD, 6 runs (108 atoms): 917 to 2,908 s each on 4 vCPUs (AMD EPYC, Intel Xeon).", "r²SCAN relaxation of the glass in our DFT code, 6 runs (108 atoms): 104 to 347 s each on 16 vCPUs (AMD EPYC, Intel Xeon).", "levels of the glass in our DFT code, once with HSE06 and twice with dielectric-dependent PBE0, 6 runs (108 atoms): 238 to 462 s each on 16 vCPUs (AMD EPYC).", "melt and quench of the insulator on the channel with PET-MAD, 10 runs (247 atoms): 612 to 2,354 s each on 16 vCPUs (AMD EPYC, Intel Xeon).", "r²SCAN relaxation of the stack in our DFT code, 10 runs (247 atoms): 289 to 484 s each on 16 vCPUs (AMD EPYC, Intel Xeon)."]}